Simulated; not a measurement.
{"formula": "Mg2IrGe2", "space_group": "C2/m", "property": "optical response and colour of a metal", "method": {"name": "r²SCAN", "program": "dft", "known_error": "In our tests on 21 metals, its reflectance near 633 nm missed the measured one by 4 percentage points in the median, but by 19 to 28 in copper, TiN and AuAl₂, and in an earlier test by 38 in VN."}, "notes": ["The spectrum is that of independent particles, without local fields or spin–orbit coupling. The free electrons' damping isn't calculated, but taken as 0.1 eV. The transitions between bands are smeared by 0.1 eV, and their lifetimes, which would smooth peaks and dips, are left out.", "A reflectance is a flat surface's at normal incidence, and the colour is that of its mirror reflection in daylight. They and ε are means over polarisations. The film is free-standing and has that mean ε, and the sunlight is AM1.5G. The sphere is far smaller than the wavelength, and a value for a range is a mean over photon energy.", "The lowest plasmon is taken as the first energy at which ε₁ rises through zero with an ε₂ under 2, or under 5 if that zero is sharp. The strongest peak of energy loss can lie far higher. Over 8 eV ε₁ often grazes zero, so the plasmon can be many eV wide, and another zero could have counted. Its energy hasn't been tested against measurement."], "values": {"unscreened_plasma_energy_of_free_electrons_eV": 4.9, "least_unscreened_plasma_energy_over_polarisations_eV": 3.61, "polarisation_of_plasmon_and_onset": "in the direction in which the crystal conducts best", "lowest_plasmon_eV": 17.2, "interband_onset_eV": null, "reflectance_percent": {"450 nm": 46, "550 nm": 48, "633 nm": 53, "650 nm": 53}, "permittivity_at_633_nm": {"ε1": -1.8, "ε2": 16}, "interband_ε2": {"0.5 eV": 58, "0.75 eV": 40, "1 eV": 25, "1.25 eV": 19, "1.5 eV": 17, "2 eV": 15, "3 eV": 13, "5 eV": 7.5}, "plasmonic_quality_−ε1/ε2_at_633_nm": 0.12, "colour_CIELAB": {"L*": 75, "a*": 4, "b*": 3, "C*": 5}, "sunlight_absorbed_by_an_opaque_piece_percent": 42, "daylight_through_a_10_nm_film_percent": 32, "width_of_hyperbolic_range_eV": 0.0, "absorption_of_a_small_sphere_in_water_um2_per_um3": {"400 to 700 nm": 17, "700 to 1350 nm": 6.9}, "mean_interband_ε2_from_800_to_2500_nm": 29}, "structure": {"cell": {"a": 9.658, "b": 4.069, "c": 10.046, "beta": 114.8}, "sites": [["Mg", "4i", 0.0014, 0, 0.1782], ["Mg", "4i", 0.1925, 0, 0.6203], ["Ir", "4i", 0.2831, 0, 0.1681], ["Ge", "4i", 0.3524, 0, 0.9496], ["Ge", "4i", 0.4733, 0, 0.6115]], "relaxed_in": "r²SCAN", "starting_structure": "a calculated one from the Alexandria database"}, "ground_state": {"method": "r²SCAN", "program": "dft", "energy_above_hull_meV_per_atom": 27, "magnetic_order": "none"}, "notes_on_the_results": {"notes": ["The free electrons' plasma energy is 4.90 eV (5.9 along b, 4.9 nearly perpendicular to the ab plane and 3.6 at 4° from a). The plasmon is given for light polarised in the direction in which the crystal conducts best. That polarisation's ε₁ first rises through zero at 2.60 eV, but with an ε₂ of 11 that is too damped to count as a plasmon. The lowest zero that is sharp, or has little loss, is the plasmon at 17.20 eV.", "For light polarised in the direction in which the crystal conducts best, the ε₂ of the transitions between bands is already over 1 at 0.3 eV, the lowest energy that is looked at, so no onset is given. A clear window, in which it stays under 1 just above the plasmon, is looked for only where the plasmon lies under 5 eV.", "At 633 nm, by axis, ε is −6.8 + 14i along b, −3.9 + 21i nearly perpendicular to the ab plane and 5.1 + 12i at 3° from a. Depending on the polarisation, the reflectance runs from 40 to 60%, a contrast of 19 points by the unrounded values.", "The absorption of a small sphere of it in water has no strong, clear peak between 0.5 and 5 eV, but rises to 67 μm² per μm³ by 5 eV. The sphere's plasmon needs ε₁ near −3.5 and a small ε₂.", "From 1.41 eV to 3.90 eV, ε₁ is negative for one polarisation and positive for another, and that is the widest of several such stretches. But to count as hyperbolic it has to be larger in size than ε₂ in both, and no such range is 0.05 eV wide. Within that stretch it comes nearest at 2.08 eV, where ε is −6.0 + 12i along b and 6.1 + 13i at 12° from a."]}, "run_times": {"this_property": ["r²SCAN single point with independent-particle optics (10 atoms, 384 k-points, 192-point k-mesh for the optics, 130 bands, k·p interpolation between the k-points): 41 s on 16 vCPUs (AMD EPYC)."]}}